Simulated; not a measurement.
{"property": "XPS core-level shifts at a defect", "host": "germanium", "formula": "Ge", "space_group": "Fd-3m", "defect": "Al on a site of Ge next to As on a site of Ge", "symbol": "Al_Ge–As_Ge(0)", "charge": 0, "series": ["Core-level shifts of Al in germanium", "Core-level shifts of As in germanium", "Core-level shifts of the host's atoms around a guest on a site of Ge next to As on a site of Ge in germanium"], "method": "Every value is calculated by DFT, and not measured, in the plane-wave PAW program VASP 6.6.1. The cell has 216 sites, on the measured lattice (at 298 K, doi:10.1107/S0021889875010965), with one mean-value k-point, a cutoff of 410 eV, a finer grid for the density than usual and the PAW files Al_GW, As_GW and Ge_GW. The Ge that gets a hole has Ge_d_GW instead, whose d shell is in the valence, both with the hole and without, but not in the relaxation or the table of atoms. The start is the lowest state of this charge in an earlier search of many sites, shapes and spins, in r²SCAN and HSE06. Its relaxation is in the meta-GGA r²SCAN, as a closed shell. That state's bonds, charges and core levels are used to choose at most three atoms, within 5.5 Å of the defect. On that structure, r²SCAN, the screened hybrid HSE06 and the GGA PBEsol give each one's binding energy as the difference of two total energies (ΔSCF), without and with a whole core hole. Its electron leaves the cell, the valence electrons relax, and the atoms and the other core electrons are held. The hole has no spin, and there is no spin–orbit coupling. Such an energy holds a constant of the PAW file, so only its shift is given, from a reference in the same supercell. Our own code aligns each cell with the perfect one by its far atoms' core levels, and takes out the potential of a charged defect's images, as Kumagai and Oba's point charges (Phys. Rev. B 89, 195205) in the crystal's calculated static permittivity. Bader charges are from critic2, with the smooth valence density summed in the whole density's basins, so they can differ from all-electron ones. The warm-ups start from neutral atoms' density, which in a charged cell draws a harmless warning from VASP's mixer (BRMIX).", "definitions": "A positive shift is to a higher binding energy. It's that between two peaks of one sample, with one Fermi level, in the limit of few defects. A defect that moves the Fermi level also moves all the peaks together, which isn't counted. A charged defect's own potential is counted, with no screening by free carriers or by a nearby defect of the other sign. The initial-state part is from the Kohn–Sham core level in the ground state, and the screening part is the rest, which is negative where the electrons screen the hole better than at the reference. The final state is the one that an SCF with a closed shell reached, and there are no satellites, widths or intensities. Few atoms lie beside a dilute defect, so a shift doesn't show that its peak could be seen. A small v is a vacancy.", "lab_check": "This method missed its lab check, whose mark was a mean miss of 25%. On 36 shifts of a host's atom with one or two known bonds changed, r²SCAN's mean miss was 0.63 eV, or 56% of the measured shifts' mean size (59% in HSE06 and 52% in PBEsol). Of the 34 that were measured at 0.3 eV or more, it gave 33 the right sign and 1 almost no shift, but it gave the smaller shift of Si–H in silicon the wrong sign. All are lines of O, C, Si, Ge or As, so no metal's line was checked, and none was measured at a lone defect in a bulk crystal. They are of the same bond at a surface, at an interface or in a film, where its strain, screening and charge differ. Our shift was too large in 13 of the 14 where our defect was charged (mostly O–H), and too small in 15 of the 22 where it was neutral. On 6 shifts between two forms of a guest, mostly in heavily doped or implanted samples, r²SCAN's mean miss was 2.55 eV (89%), with every sign right. Most of that miss is from two shifts in SiO₂ between forms of opposite charge, which it made about 2.5 times too large.", "known_error": "In our tests in r²SCAN, a cell about twice as large moved 35 shifts at 16 charged defects by a mean 0.02 eV (1.5% of their mean size) and at most 0.08, and 12 shifts at 6 neutral ones by a mean 0.04 eV (6%) and at most 0.15, at a deep defect in silicon. A cutoff of 600 eV with harder PAW files for the light elements moved 20 shifts by a mean 0.01 eV (0.7%). Like atoms' core levels in the perfect cells differ by up to 0.04 eV, and mostly by under 0.01, so a shift of under 0.1 eV means little. Searching 61 defects again, with three times the random moves, found a lower state at 7 of their 183 stable charges (4%).", "notes": ["With one k-point, atoms that should be alike beside a deep defect in silicon can differ in their places and shifts, and the most shifted of them is the one given. This host's narrow gap probably gives it the same error.", "In our tests on a few gas molecules, the frozen core of this PAW file for Al put two Al 2p shifts a mean 0.15 eV (12%) off all-electron ΔSCF's in PySCF.", "This PAW file for As freezes the shallow 3d shell that holds the hole, which can put its shifts off, above all beside O or F. "], "lines": [{"line": "Al 2p", "atom": "Al1", "which": "the defect's own Al", "neighbours_in_r²SCAN": "3 Ge at 2.44 to 2.45 Å and 1 As at 2.48 Å", "Bader_charge_in_r²SCAN_e": 1.86, "against": "the line of Al_Ge(-1) in the same crystal", "shift_eV": {"r²SCAN": 0.62, "HSE06": 0.63, "PBEsol": 0.56}, "agreement_between_methods": "The three methods agree on the sign. They span 0.07 eV, or 12% of their mean size.", "parts_in_r²SCAN_eV": {"initial_state": 0.59, "screening": 0.03}, "alignment_and_images_included_in_r²SCAN_eV": 0.15, "reference_sites_in_r²SCAN": [{"neighbours": "4 Ge at 2.44 to 2.45 Å", "Bader_charge_e": 1.84}]}, {"line": "As 3d", "atom": "As2", "which": "the defect's own As", "neighbours_in_r²SCAN": "1 Al at 2.48 Å and 3 Ge at 2.48 Å", "Bader_charge_in_r²SCAN_e": -0.76, "against": "the line of As_Ge(+1) in the same crystal", "note": "With the hole in the reference the lowest empty level lies only 0.17 eV in PBEsol above the highest filled one, at this k-point. So some charge may have fallen towards that hole, or another final state may lie close by, and this shift is less sure.", "shift_eV": {"r²SCAN": -0.48, "HSE06": -0.49, "PBEsol": -0.44}, "agreement_between_methods": "The three methods agree on the sign. They span 0.05 eV, or 11% of their mean size.", "parts_in_r²SCAN_eV": {"initial_state": -0.56, "screening": 0.08}, "alignment_and_images_included_in_r²SCAN_eV": -0.15, "reference_sites_in_r²SCAN": [{"neighbours": "4 Ge at 2.49 to 2.50 Å", "Bader_charge_e": -0.42}]}, {"line": "Ge 2p", "atom": "Ge3", "which": "the Ge whose bonds the defect changes most, or one of several such, which is on or near a site of its own, 2.4 Å from the nearest part of the defect", "neighbours_in_r²SCAN": "1 Al at 2.44 Å and 3 Ge at 2.44 to 2.45 Å", "Bader_charge_in_r²SCAN_e": -0.49, "against": "the line of Ge in the perfect crystal", "shift_eV": {"r²SCAN": -0.38, "HSE06": -0.39, "PBEsol": -0.34}, "agreement_between_methods": "The three methods agree on the sign. They span 0.05 eV, or 14% of their mean size.", "parts_in_r²SCAN_eV": {"initial_state": -0.38, "screening": 0.0}, "alignment_and_images_included_in_r²SCAN_eV": 0.01, "reference_sites_in_r²SCAN": [{"neighbours": "4 Ge at 2.45 Å", "Bader_charge_e": 0.0}]}], "structure_in_r²SCAN": {"shape": "One Al lies on a 4-fold site of Ge, with 3 Ge at 2.44 to 2.45 Å and 1 As at 2.48 Å. One As lies on a 4-fold site of Ge, with 1 Al at 2.48 Å and 3 Ge at 2.48 Å. Those two atoms are 2.48 Å apart.", "largest_force_eV_per_Å": 0.02, "triplet_above_the_closed_shell_at_this_structure_and_k_point_eV": 0.68, "references": {"Al_Ge(-1)": "One Al lies on a 4-fold site of Ge, with 4 Ge at 2.44 to 2.45 Å.", "As_Ge(+1)": "One As lies on a 4-fold site of Ge, with 4 Ge at 2.49 to 2.50 Å."}, "primitive_cell_Å": ["0.0000 2.8289 -2.8289", "-2.8285 -2.8288 0.0000", "0.0000 2.8289 2.8289"], "supercell_matrix": [[3, 6, 3], [3, 0, 3], [3, 0, -3]], "nearest_image_Å": 17}, "run_times": ["r²SCAN relaxation in VASP, with core levels and a triplet's single point, 3 runs (216 atoms): 955 to 1,334 s each on 16 vCPUs (AMD EPYC, Intel Xeon).", "r²SCAN relaxation of the perfect cell in VASP, with core levels (216 atoms): 403 s on 16 vCPUs (AMD EPYC).", "r²SCAN single point in VASP, and its Bader charges in critic2, 4 runs (216 atoms): 732 to 897 s each on 16 vCPUs (AMD EPYC, Intel Xeon).", "r²SCAN single points without a core hole and with each, in VASP, from a semilocal warm-up, 5 runs (216 atoms): 891 to 1,443 s each on 16 vCPUs (AMD EPYC).", "HSE06 single point without a core hole, in VASP, from a semilocal warm-up, 6 runs (216 atoms): 1,335 to 2,588 s each on 16 vCPUs (AMD EPYC, Intel Xeon).", "HSE06 single point with a core hole, in VASP, from a semilocal warm-up, 6 runs (216 atoms): 1,388 to 2,609 s each on 16 vCPUs (AMD EPYC).", "PBEsol single points without a core hole and with each, in VASP, from a semilocal warm-up, 5 runs (216 atoms): 379 to 541 s each on 16 vCPUs (AMD EPYC, Intel Xeon).", "PBEsol single point without a core hole, in VASP, from a semilocal warm-up (216 atoms): 180 s on 16 vCPUs (AMD EPYC)."]}